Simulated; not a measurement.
{"formula": "CuHg2InS4", "space_group": "Pmn2_1", "property": "relaxed structure and formation energy", "method": {"name": "r²SCAN", "program": "dft", "known_error": "On compounds other than oxides and halides in our tests, it missed measured formation enthalpies by 0.06 eV per atom and volumes by 1.6% on average. Its competing phases and elements may have used one too. Put on one zero, their energies agreed within 0.13 meV per atom in nine of ten, but about one magnetic run in fifty ended in another state."}, "notes": ["A learned potential took the relaxation's first steps, and DFT finished it. No distortion of lower symmetry was looked for, except any that an order of spins or orbitals brings, so the crystal may be unstable against one.", "The values with spin–orbit coupling rest on a further run, with no atom moved. All the others leave it out.", "The hull is built from a list of measured and predicted phases of these elements, in the same method. Most of those were relaxed by a learned potential and then loosely by DFT, which in a few left the potential's cell as it was.", "In our tests the cohesive energies of 22 transition metals missed by 0.4 eV per atom on average, and a compound carries its elements' errors in proportion.", "A label such as S1 counts that element's sites, in the structure's order.", "Our list of phases has no other structure of this formula, so none was compared.", "r²SCAN puts Cu's and Ag's filled d levels too high, so such a compound's gap is typically 0.6 to 1.1 eV too narrow, and can close."], "caution": "Some of these results are doubtful; see the notes after them.", "structure": {"cell": {"a": 8.022, "b": 7.059, "c": 6.648}, "sites": [["Cu", "2a", 0, 0.1621, 0], ["Hg", "4b", 0.2488, 0.3318, 0.4942], ["In", "2a", 0, 0.8377, 0.4979], ["S", "2a", 0, 0.1577, 0.6538], ["S", "2a", 0, 0.8601, 0.1239], ["S", "4b", 0.2359, 0.3202, 0.1069]], "relaxed_in": "r²SCAN", "before_relaxation": {"source": "a calculated one from the Alexandria database", "space_group": "Pmn2_1", "cell": {"a": 8.124, "b": 7.139, "c": 6.721}, "sites": [["Cu", "2a", 0, 0.163, 0], ["Hg", "4b", 0.2491, 0.3313, 0.4943], ["In", "2a", 0, 0.8377, 0.4971], ["S", "2a", 0, 0.1575, 0.6536], ["S", "2a", 0, 0.8614, 0.1228], ["S", "4b", 0.2356, 0.3196, 0.1057]]}}, "values": {"formation_energy_eV_per_atom": -0.425, "energy_above_hull_meV_per_atom": 15, "cohesive_energy_eV_per_atom": 2.8, "band_gap_eV": 0.0, "states_at_fermi_level_per_eV_per_atom": 0.003, "unenhanced_sommerfeld_coefficient_mJ_per_K2_per_mol_of_atoms": 0.007, "density_g_per_cm3": 6.24, "volume_Å3_per_atom": 23.53, "magnetic_order": "none", "formation_energy_with_spin_orbit_eV_per_atom": -0.432, "band_gap_with_spin_orbit_eV": 0.0, "states_at_fermi_level_with_spin_orbit_per_eV_per_atom": 0.001, "dimensions_of_bonding": 3, "is_polar": true, "nearest_neighbours_Å": {"Cu–S": 2.29, "In–S": 2.49, "Hg–S": 2.57}, "neighbours": {"Cu": "4 S (1 at 2.29, 1 at 2.30 and 2 at 2.31 Å) [CuS₄ tetrahedron]", "Hg": "4 S (2 at 2.57 and 2 at 2.58 Å) [HgS₄ tetrahedron, angles 103 to 112°]", "In": "4 S (2 at 2.49 and 2 at 2.50 Å) [InS₄ tetrahedron, angles 107 to 116°]", "S1": "1 Cu at 2.30 Å, 1 In at 2.49 Å and 2 Hg at 2.57 Å", "S2": "1 Cu at 2.29 Å, 1 In at 2.49 Å and 2 Hg at 2.58 Å", "S3": "1 Cu at 2.31 Å, 1 In at 2.50 Å and 2 Hg at 2.57 and 2.58 Å"}, "shortest_distances_of_other_pairs_Å": {"Hg–Hg": 3.99}, "lowest_mixture_of_other_formulas": [{"formula": "HgS", "space_group": "P3_221", "share_of_atoms": 0.5, "formation_energy_eV_per_atom": -0.24, "structure_is_from": "the Materials Project"}, {"formula": "CuInS2", "space_group": "I-42d", "share_of_atoms": 0.5, "formation_energy_eV_per_atom": -0.64, "structure_is_from": "the Materials Project"}], "energy_above_that_mixture_meV_per_atom": 15}, "notes_on_the_results": {"notes": ["The states at the Fermi level are averaged over about 0.1 eV. The mesh of k-points doesn't resolve so few, so they and the Sommerfeld coefficient are only rough.", "Through its 4 S, Cu shares corners with 8 Hg and 4 In. Through its 4 S, Hg shares corners with 4 Cu, 4 Hg (Hg–S–Hg 102 to 105°) and 4 In. Through its 4 S, In shares corners with 4 Cu and 8 Hg.", "The formation energy is relative to fcc Cu, solid Hg, tetragonal In and orthorhombic S₈.", "No lower state came from starting with parallel spins.", "Any gap is under 0.05 eV, as the valence and conduction bands touch or nearly do. They are at most 0.01 eV apart.", "With spin–orbit coupling any gap is at most 0.03 eV."]}, "run_times": {"relaxation_and_ground_state": ["The learned potential PET-MAD, first guess at the structure, which DFT may not use (16 atoms): 11 s on 4 vCPUs (Intel Xeon).", "r²SCAN single point, 2 runs (16 atoms): 27 s (96 k-points, light settings) and 38 s (36 k-points, spin-polarised) on 4 vCPUs (AMD EPYC).", "r²SCAN single point, 3 runs (16 atoms): from 15 s (96 k-points, spin-polarised, light settings) to 20 s (240 k-points) on 16 vCPUs (AMD EPYC), summing to 51 s.", "r²SCAN relaxation (16 atoms, 120 k-points, 4 steps): 19 s on 16 vCPUs (AMD EPYC).", "r²SCAN single point with band energies, 2 runs (16 atoms, 120 k-points): 37 s (bands at 138 k-points) and 51 s (bands at 360 k-points) on 16 vCPUs (AMD EPYC).", "r²SCAN single point with band energies (16 atoms, 120 k-points, bands at 4 k-points): 35 s on 4 vCPUs (AMD EPYC).", "r²SCAN single point with density of states (16 atoms, 54 k-points, 432-point k-mesh for the density of states): 26 s on 16 vCPUs (AMD EPYC).", "r²SCAN+SOC single point with density of states (16 atoms, 54 k-points, 432-point k-mesh for the density of states): 4.1 min on 16 vCPUs (AMD EPYC).", "r²SCAN+SOC single point with band energies (16 atoms, 54 k-points, bands at 13 k-points): 38 s on 16 vCPUs (AMD EPYC).", "Together these used 2.2 vCPU-hours."]}}